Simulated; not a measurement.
{"formula": "TaNbRuPt", "space_group": "Pmmm", "property": "electric field gradients and quadrupole couplings", "method": {"name": "r²SCAN", "program": "dft", "known_error": "These runs use's own PAW data, which differ from the ground state's."}, "notes": ["The gradients are for atoms at rest. Vzz is the tensor's principal value of largest size. A coupling is the size of eQVzz/h, for the isotope's tabulated quadrupole moment Q (Stone, IAEA, INDC(NDS)-0833, 2021).", "Spin–orbit coupling is left out, which can move the gradients at and beside Ta and Pt. In our tests it moved some heavy elements' by next to nothing, and Bi's in Bi₂Se₃ by over half.", "We haven't compared a gradient at Pt with measurement, so the known error doesn't cover it."], "caution": "Some of these results are doubtful; see the notes after them.", "structure": {"cell": {"a": 3.865, "b": 4.035, "c": 4.083}, "sites": [["Ta", "1a", 0, 0, 0], ["Nb", "1g", 0, 0.5, 0.5], ["Ru", "1d", 0.5, 0, 0.5], ["Pt", "1f", 0.5, 0.5, 0]], "relaxed_in": "r²SCAN", "starting_structure": "a calculated one from the Alexandria database"}, "values": {"sites": {"Ta": {"Vzz_1e21_V_per_m2": -0.81, "asymmetry": 0.42, "isotope": "181Ta", "quadrupole_coupling_size_MHz": 61.8, "highest_NQR_line_MHz": 13.0}, "Nb": {"Vzz_1e21_V_per_m2": -0.34, "asymmetry": 0.39, "isotope": "93Nb", "quadrupole_coupling_size_MHz": 2.62, "highest_NQR_line_MHz": 0.432}, "Ru": {"Vzz_1e21_V_per_m2": 1.73, "asymmetry": 0.55, "isotope": "101Ru", "quadrupole_coupling_size_MHz": 19.2, "highest_NQR_line_MHz": 5.49}, "Pt": {"Vzz_1e21_V_per_m2": 2.24, "asymmetry": 0.48, "Vzz_axis": "along a"}}}, "ground_state": {"method": "r²SCAN", "program": "dft", "energy_above_hull_meV_per_atom": 80, "magnetic_order": "none"}, "notes_on_the_results": {"notes": ["At Pt, a coarser mesh of k-points changes the gradient by 6%.", "By Löwdin's projections in the DFT code, Pt's d orbitals hold 8.79 electrons, and dxy + dx²−y² − (dxz + dyz)/2 − dz² is +0.04, with z along the axis of Vzz. These counts move charge from anions to cations, so they compare only between sites with like neighbours, and to about 0.03 electron. A positive imbalance makes Vzz more positive, but uneven p orbitals, which aren't counted, often outweigh it.", "The gradient at Pt is what is left of large parts that cancel.", "At Ta, Nb and Ru, a coarser mesh of k-points may change the gradient by up to a quarter, or by 0.04 × 10²¹ V/m² where it is small."]}, "run_times": {"this_property": ["r²SCAN single point with electric field gradients (4 atoms, 15,960 k-points): 3.9 min on 4 vCPUs (Intel Xeon).", "r²SCAN single point with electric field gradients on a coarser k-mesh as a check (4 atoms, 5,880 k-points): 72 s on 4 vCPUs (Intel Xeon).", "r²SCAN single point (4 atoms, 3,380 k-points): 47 s on 4 vCPUs (AMD EPYC).", "Together these used 23 vCPU-minutes."]}}